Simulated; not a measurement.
{"formula": "TlMo2O2Cl7", "space_group": "P-1", "property": "electric field gradients and quadrupole couplings", "method": {"name": "r²SCAN+U+rVV10 (U = 2.7 eV on Mo)", "program": "dft", "known_error": "In our tests on 74 crystals, none a known magnet or with a U, 83 quadrupole couplings lay typically 10% from the measured ones, but small ones can be far off, and in four salts with nearly degenerate d orbitals Fe's Mössbauer splittings were mostly 1.6 to 3 times too large."}, "notes": ["The gradients are for atoms at rest. Vzz is the tensor's principal value of largest size. A coupling is the size of eQVzz/h, for the isotope's tabulated quadrupole moment Q (Stone, IAEA, INDC(NDS)-0833, 2021). A site's number counts its element's sites in the structure's order.", "Spin–orbit coupling is left out, which can move the gradients at and beside Tl. In our tests it moved some heavy elements' by next to nothing, and Bi's in Bi₂Se₃ by over half.", "We haven't compared a gradient at Tl with measurement, so the known error doesn't cover it.", "The gradients are those of the magnetic state, whose order, uneven filling of the orbitals or slight distortion can give a site a gradient or an asymmetry that the structure's symmetry forbids. Where it makes a site's atoms differ, the largest is given. An NQR line leaves out the hyperfine field of that order, which would split it.", "The remaining notes are on the crystal's structure and ground state.", "r²SCAN+U+rVV10 can choose the wrong magnetic order, or give one to a crystal that really has none.", "A U can give moments to a compound with one d electron that really has none, as it does the metal SrVO₃, and VO₂, whose ions really pair."], "caution": "Some of these results are doubtful; see the notes after them.", "values": {"sites": {"Tl": {"Vzz_1e21_V_per_m2": 5.48, "asymmetry": 0.73}, "Mo1": {"Vzz_1e21_V_per_m2": 10.8, "asymmetry": 0.64, "isotope": "95Mo", "quadrupole_coupling_size_MHz": 5.77, "highest_NQR_line_MHz": 1.62}, "Mo2": {"Vzz_1e21_V_per_m2": 11.3, "asymmetry": 0.06, "isotope": "95Mo", "quadrupole_coupling_size_MHz": 5.99, "highest_NQR_line_MHz": 1.8}, "O1": {"Vzz_1e21_V_per_m2": -3.72, "asymmetry": 0.44, "isotope": "17O", "quadrupole_coupling_size_MHz": 2.31, "highest_NQR_line_MHz": 0.668}, "O2": {"Vzz_1e21_V_per_m2": -3.29, "asymmetry": 0.28, "isotope": "17O", "quadrupole_coupling_size_MHz": 2.03, "highest_NQR_line_MHz": 0.601}, "Cl1": {"Vzz_1e21_V_per_m2": 14.0, "asymmetry": 0.3, "Vzz_axis": "towards a neighbouring Mo", "isotope": "35Cl", "quadrupole_coupling_size_MHz": 27.7, "highest_NQR_line_MHz": 14.0}, "Cl2": {"Vzz_1e21_V_per_m2": 15.2, "asymmetry": 0.12, "Vzz_axis": "towards a neighbouring Mo", "isotope": "35Cl", "quadrupole_coupling_size_MHz": 30.0, "highest_NQR_line_MHz": 15.1}, "Cl3": {"Vzz_1e21_V_per_m2": 13.1, "asymmetry": 0.39, "Vzz_axis": "along c (towards a neighbouring Mo)", "isotope": "35Cl", "quadrupole_coupling_size_MHz": 25.9, "highest_NQR_line_MHz": 13.3}, "Cl4": {"Vzz_1e21_V_per_m2": -13.6, "asymmetry": 0.6, "Vzz_axis": "at 87° to its shortest bond (to Mo)", "isotope": "35Cl", "quadrupole_coupling_size_MHz": 26.8, "highest_NQR_line_MHz": 14.2}, "Cl5": {"Vzz_1e21_V_per_m2": 13.4, "asymmetry": 0.82, "Vzz_axis": "towards a neighbouring Mo", "isotope": "35Cl", "quadrupole_coupling_size_MHz": 26.6, "highest_NQR_line_MHz": 14.7}, "Cl6": {"Vzz_1e21_V_per_m2": 12.2, "asymmetry": 0.44, "Vzz_axis": "towards a neighbouring Mo", "isotope": "35Cl", "quadrupole_coupling_size_MHz": 24.1, "highest_NQR_line_MHz": 12.4}, "Cl7": {"Vzz_1e21_V_per_m2": 13.4, "asymmetry": 0.22, "Vzz_axis": "towards a neighbouring Mo", "isotope": "35Cl", "quadrupole_coupling_size_MHz": 26.5, "highest_NQR_line_MHz": 13.3}}}, "structure": {"cell": {"a": 6.85, "b": 9.116, "c": 9.927, "alpha": 105.28, "beta": 90.28, "gamma": 107.77}, "sites": [["Tl", "2i", 0.2298, 0.2592, 0.4366], ["Mo", "2i", 0.218, 0.6414, 0.2885], ["Mo", "2i", 0.3609, 0.1288, 0.9066], ["O", "2i", 0.0057, 0.4886, 0.231], ["O", "2i", 0.243, 0.2651, 0.9404], ["Cl", "2i", 0.0785, 0.8564, 0.3438], ["Cl", "2i", 0.0908, 0.8898, 0.845], ["Cl", "2i", 0.2483, 0.6604, 0.5291], ["Cl", "2i", 0.2821, 0.6876, 0.054], ["Cl", "2i", 0.4104, 0.0982, 0.1349], ["Cl", "2i", 0.417, 0.092, 0.6635], ["Cl", "2i", 0.4724, 0.5106, 0.2618]], "relaxed_in": "r²SCAN+U+rVV10 (U = 2.7 eV on Mo)", "starting_structure": "a calculated one from the Materials Project"}, "ground_state": {"method": "r²SCAN+U+rVV10", "program": "dft", "energy_above_hull_meV_per_atom": 30, "magnetic_order": "antiferromagnetic"}, "notes_on_the_results": {"notes": ["By Löwdin's projections, Cl1's p orbital along the axis of Vzz holds 1.65 electrons, and the two across it 1.87 each on average; Cl2's p orbital along the axis of Vzz holds 1.62 electrons, and the two across it 1.87 each on average; Cl4's p orbital along the axis of Vzz holds 1.92 electrons, and the two across it 1.71 each on average. These counts move charge from anions to cations, so they compare only between sites with like neighbours, and to about 0.03 electron. In our tests such counts followed large changes of a gradient, but not always those of about 10%.", "Where the asymmetry is near 1, Vzz's sign and axis say little.", "The remaining notes are on the crystal's structure and ground state.", "The electrons with a U may settle in several states, and this is the lowest that a search found in this cell.", "The gap in r²SCAN+U+rVV10 may be too narrow, but a U on Mo or W can also open a gap in a crystal that is really a metal."]}, "run_times": {"this_property": ["r²SCAN+U+rVV10 single point with electric field gradients (24 atoms, 72 k-points, spin-polarised): 2.6 min on 16 vCPUs (AMD EPYC).", "r²SCAN+U+rVV10 single point (24 atoms, 72 k-points, spin-polarised): 2.8 min on 16 vCPUs (AMD EPYC).", "Together these used 85 vCPU-minutes."]}}